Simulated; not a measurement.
{"formula": "NiC4N6", "space_group": "P4_2/mnm", "property": "lattice thermal conductivity", "of": {"temperature_K": 600}, "method": {"name": "the phonons' Boltzmann equation with three-phonon, four-phonon and isotope scattering but none by spins, and wave-like tunnelling between branches, on forces from r²SCAN", "program": "The DFT code, phono3py 4.13 and FourPhonon 1.3, with our own scripts for the force constants", "known_error": "In our tests near 300 K, some in PBEsol, crystals that were too anharmonic for this method or had imaginary modes came out at 0.3 to 4 times the measured value."}, "notes": ["The crystal is taken as perfectly ordered, and any mixing of its elements on one kind of site, as in a solid solution, would usually lower the conductivity, and greatly if their masses differ widely.", "The forces are those of the ferromagnetic state that was calculated, at 0 K. Heat that the spins carry is left out, and so is their scattering of phonons. That scattering would lower the lattice's part, above all where the spins are disordered. In our test at 300 K, MnF₂, MnO and MnTe, and NiO and Fe₂O₃ with a U, came out at 0.7 to 1.4 times their measured conductivities, but Cr₂O₃ at 3.4 times.", "An element's sites are numbered in the order in which the structure lists them.", "Wavevectors q are in the reciprocal axes of the conventional cell.", "The remaining notes are on the crystal's structure and ground state.", "r²SCAN can choose the wrong magnetic order, or give one to a crystal that really has none."], "caution": "Some of these results are doubtful; see the notes after them.", "values": {"conductivity_W_per_m_K": null}, "structure": {"cell": {"a": 6.659, "c": 7.284}, "sites": [["Ni", "2a", 0, 0, 0], ["C", "8j", 0.2986, 0.2986, 0.1547], ["N", "4f", 0.229, 0.229, 0], ["N", "8j", 0.3523, 0.3523, 0.2982]], "relaxed_in": "r²SCAN", "starting_structure": "a calculated one from the Materials Cloud three-dimensional crystals database, as copied in the data set Massive Atomic Diversity"}, "ground_state": {"method": "r²SCAN", "program": "dft", "energy_above_hull_meV_per_atom": 323, "magnetic_order": "ferromagnetic"}, "notes_on_the_results": {"notes": ["The conductivity isn't settled, since the calculation gives its phonons a mean width of 34.8% of their frequencies, counting none as over 100%, which is too wide for the method, whose limit is 8%. That width may be the method's error, since the crystal has stiff bonds, with phonons up to 2349 cm⁻¹, and where such bonds swing, as in a molecular ion, this method can overstate four-phonon scattering. Without four-phonon scattering, whose calculated rates are unsure once they are so high, the mean width would be 3.7%. The fitted force constants give no imaginary phonon.", "The solution itself came to 1.04 W/(m K), as a mean over directions. That and the figures below may be far off, and count as no values. In our tests, crystals that were too anharmonic mostly came out at 0.4 to 0.9 times their measured conductivities, but CuI at 4 times. The force constants were fitted to the forces in 62 randomly displaced supercells, with Born charges found by perturbation theory with PBEsol+U, on the crystal as relaxed in that, with a U of 6.2 eV on Ni.", "By direction, the solution came to 0.44 W/(m K) in the plane of a and b, and 2.26 along c.", "The heat capacity is 2.24 MJ/(m³ K). In displacements as large as classical thermal motion's, the cubic forces are 21% of the harmonic ones. The strongest bonds set that figure, which says little of a loosely held atom. Over all the modes, most of which carry little heat, the phonons' widths are on average 34.8% of their frequencies, and would be 3.7% without four-phonon scattering. Four-phonon collisions make 73% of the scattering of those that carry the heat.", "Half of the heat is carried by phonons below 89 cm⁻¹, and nine tenths below 229, in a spectrum that reaches 2349 and whose widest gap runs from 1384 to 2266. Half is carried by free paths of over 0.90 nm, in modes that hold 2.1% of the heat capacity. Half is carried by phonons that are faster than 3.1 km/s, and half by those that live longer than 0.28 ps. These medians follow whichever modes still carry the heat, so more scattering can raise them. Those figures are of the mean over directions. In the worst one, half of the heat is carried by modes that hold 0.45% of the heat capacity, and the carriers' velocities have a median component that way of 2.2 km/s, and their lifetimes a median of 0.44 ps. In the best, those are 1.6%, 3.4 km/s and 0.25 ps.", "By frequency, in steps of 50 cm⁻¹ from zero, the shares of the heat are 20, 36, 25, 5, 7 and 5%, with 2% above 300. By branch, counted from the lowest at each wavevector, the first 6 carry 14, 8, 6, 19, 3 and 5%, and the other 60 together 44%.", "These are the 8 modes with the largest shares of the heat on this mesh of 343 wavevectors, each with its number of equivalent wavevectors, its frequency, speed and lifetime, and their joint share: branch 4 at q = (1/7, 0, 1/7), ×8, 72 cm⁻¹, 8.4 km/s, 0.56 ps, 6.4%; branch 4 at q = (0, 0, 1/7), ×2, 68 cm⁻¹, 10 km/s, 1.0 ps, 4.5%; branch 4 at q = (1/7, 1/7, 1/7), ×8, 78 cm⁻¹, 6.9 km/s, 0.45 ps, 3.0%; branch 1 at q = (1/7, 0, 1/7), ×8, 24 cm⁻¹, 2.6 km/s, 2.2 ps, 2.4%; branch 2 at q = (1/7, 1/7, 0), ×4, 29 cm⁻¹, 3.2 km/s, 2.8 ps, 2.3%; branch 4 at q = (1/7, 1/7, 0), ×4, 51 cm⁻¹, 4.7 km/s, 0.98 ps, 1.8%; branch 2 at q = (1/7, 0, 0), ×4, 25 cm⁻¹, 3.3 km/s, 1.7 ps, 1.8%; branch 1 at q = (1/7, 0, 0), ×4, 20 cm⁻¹, 2.8 km/s, 2.3 ps, 1.8%. The modes nearest Γ also stand for the longer waves that the mesh misses, so their shares, and those of the lowest frequencies, depend on the mesh. The four-phonon rates are sampled at random, so the lifetime and share of a mode that is scattered mostly that way can be far off.", "It would be 155% higher without four-phonon scattering, the same with one isotope of each element, and the same by relaxation times, which treat every collision as resisting the flow. The rise without four-phonon scattering is more than those collisions' share suggests, partly since it rests on modes with little other scattering, which are sampled coarsely. Tunnelling between modes gives 71% of it, or 0.75 W/(m K), which is left out of the shares of the heat above. Our own correction for the longest sound waves, which phono3py's mesh samples poorly, gives 3% of the conductivity. In grains of 100 nm, whose walls scatter every phonon, it is 1.04 W/(m K), or 100% as much. That includes 0.75 W/(m K) of tunnelling, which was calculated again with the walls' scattering added to the modes' widths. Of the heat in those grains, tunnelling aside, half is carried below 90 cm⁻¹ and nine tenths below 230, and the lowest three branches carry 27%. With tunnelling, the conductivity within such a grain is 0.44 W/(m K) along a, 0.44 along b and 2.24 along c. Tunnelling isn't calculated again for the mean values without four-phonon scattering and with one isotope of each element, but is held at 0.75 W/(m K).", "By the fitted force constants, the lowest optical mode at Γ is 27 cm⁻¹, moving the atoms mostly perpendicular to c, with 62% of its kinetic energy on N (32% on N1 and 30% on N2) and 38% on C; and the lowest mode of the waves that double the cell, at M, is 37 cm⁻¹, moving the atoms mostly perpendicular to c, with 45% of its kinetic energy on N (33% on N2 and 12% on N1), 39% on Ni and 16% on C. Under 40 cm⁻¹ the fit can be off by tens of cm⁻¹, and can hide a weak instability. A mode can be low because its atoms are heavy, so these shares needn't show which atom is held most loosely.", "At 600 K its phonons are strongly damped. Heat then also shifts their frequencies, which is left out, and can change the value by a third or more. The widths and the four-phonon share may be too high, and the conductivity too low, since the crystal has stiff bonds, with phonons up to 2349 cm⁻¹, and where such bonds swing, as in a molecular ion, this method can overstate four-phonon scattering.", "In its harmonic spectrum, by frozen waves, a mode at Γ or on the zone's boundary is too soft, beside the calculation's noise, to be sure of its frequency or that it's real.", "The remaining notes are on the crystal's structure and ground state.", "Without a U, the gap in r²SCAN of a compound with moments on an open d shell can be several times too narrow."]}, "run_times": {"this_property": ["Drawing of randomly displaced supercells: 2 s on 4 vCPUs (AMD EPYC).", "r²SCAN single point, 66 runs (spin-polarised): from 6 s (66 atoms, 4 k-points) to 34 s (110 atoms, 2×2×2 k-mesh) on 16 vCPUs, summing to 18 min.", "PBEsol+U single point, 2 runs (22 atoms, spin-polarised): 12 s (36 k-points) and 19 s (108 k-points) on 4 vCPUs (AMD EPYC).", "PBEsol+U relaxation (22 atoms, 36 k-points, spin-polarised, 7 steps): 12 s on 16 vCPUs (AMD EPYC).", "PBEsol+U single point with band energies (22 atoms, 108 k-points, bands at 42 k-points, spin-polarised): 14 s on 16 vCPUs (AMD EPYC).", "PBEsol+U single point with band energies (22 atoms, 108 k-points, bands at 3 k-points, spin-polarised): 18 s on 4 vCPUs (AMD EPYC).", "PBEsol+U DFPT permittivity and Born charges with their ground state (22 atoms, 48 k-points, further k-points of its own for the field's response, spin-polarised): 33 s on 16 vCPUs (AMD EPYC).", "phono3py and FourPhonon, phonon Boltzmann transport with three-phonon scattering and randomly sampled four-phonon processes, after a fit of force constants to given forces (22 atoms, 343 three-phonon q-points): 3.0 min on 16 vCPUs (AMD EPYC).", "Together these used 6.0 vCPU-hours."]}}